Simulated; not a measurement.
{"reaction": "B(NMe2)2(OiPr) → B(NMe2)(OiPr) + NMe2", "what": "Loss of NMe2 from bis(dimethylamino)(isopropoxy)borane as a radical, in the gas", "ligands": {"NMe2": "dimethylamido", "OiPr": "isopropoxo"}, "about": "Each species is calculated as one uncharged molecule in vacuum, in its lowest form found, whatever its form in a real solid, liquid or vapour. Molecules are chosen to fill series, and some have never been made.", "series": ["Loss of NMe2 from M(NMe2)2(OiPr) as a radical, in the gas", "Loss of X from B(OiPr)X2 as a radical, in the gas", "Loss of NMe2 from B(NMe2)2Z as a radical, in the gas", "Loss of NMe2 from B(NMe2)ₙ(OiPr)₃₋ₙ as a radical, in the gas"], "method": {"program": "The DFT code, in Gaussian basis sets, with all electrons and scalar relativity (X2C).", "structures": "Shapes, conformers and spins were searched with the learned potential OrbMol-v2. The lowest few of each spin were then relaxed in PBE0-D3(BJ), which also gave the harmonic vibrations. That used x2c-TZVPPall on C and H, and the energies' basis on other atoms.", "energies": "Single points on those structures, each with a search for lower electronic states, in x2c-TZVPPall (quadruple zeta from K on) with added diffuse functions, and with no counterpoise correction. Open shells are unrestricted, and so is a singlet where that lowers it. Each species has the spin that is lowest in ωB97M-V, which is the main method. ωB97M(2) is a double hybrid.", "CCSD(T)": "On restricted Hartree–Fock orbitals, in x2c-TZVPPall, plus MP2's change on going to x2c-QZVPPall with added diffuse functions. Hf to Hg instead have cc-pwCVTZ-PP and cc-pwCVQZ-PP, with core potentials. The valence is correlated, with any shells just under it, and the rest is frozen. It isn't extrapolated to a complete basis.", "thermal_terms": "An ideal gas at 1 bar, of rigid rotors with PBE0-D3(BJ)'s unscaled harmonic vibrations. The entropy of modes under about 100 cm⁻¹ is damped by Grimme's formula. Only one conformer counts, so entropies and free energies of floppy molecules are rough. All the methods share these terms, and the spin–orbit shift.", "charges_and_bond_orders": "Intrinsic charges and spin populations come from the DFT code's own form of intrinsic atomic orbitals, and bond orders are Wiberg–Mayer indices in similar orbitals.", "spin_orbit_coupling": "Only degenerate radicals' first-order lowering is counted, from their PBE0 orbitals, or for a free atom from the DFT code's built-in PBE atom."}, "check_against_measurements": "This reaction counts as unchecked, as the check had too few cases like it. On 36 measured main-group bond enthalpies (nearly all to H, halogens or alkyls, and none of them to Ga or In), ωB97M-V is off by a mean of 10 kJ/mol (3.1%), and passes the marks that were set beforehand.", "check_of_the_search": "Of 139 random reactions that were searched again, with 2.5 times the effort and other random starts, 0 of 263 species and 2 of 32 saddles came out over 4 kJ/mol lower. The largest fall in a barrier was 41 kJ/mol (13%). The reaction enthalpies moved by a mean of 0.1 kJ/mol (0.04%). That leaves out 1 whose repeat hadn't ended.", "products_less_reactants": {"enthalpy_at_298_K_kJ_per_mol": {"ωB97M-V": 460.2, "PBE0-D3(BJ)": 432.3, "r²SCAN-D4": 413.8, "ωB97M(2)": 457.2, "CCSD(T)": 453.7}, "agreement": "The 5 values agree on its sign. They span 46 kJ/mol, or 10% of ωB97M-V's.", "its_parts_kJ_per_mol": {"ωB97M-V electronic energy": 476.8, "spin–orbit shift": 0.0, "PBE0-D3(BJ) zero-point energy": -21.0, "heating to 298 K": 4.5}, "PBE0-D3(BJ)_entropy_at_298_K_J_per_mol_K": 215, "ωB97M-V_Gibbs_energy_at_1_bar_kJ_per_mol": {"298 K": 396, "500 K": 353, "700 K": 310}, "D3(BJ)_dispersion's_part_of_PBE0's_value_kJ_per_mol": 18.7}, "the_broken_bond_in_PBE0-D3(BJ)": {"ligand": "NMe2", "distances_Å": {"B–N": 1.433}, "bond_order": 1.11, "relaxed_force_constant_N_per_m": 530, "ligand's_intrinsic_charge_e": -0.13, "ligand's_Bader_charge_e": -0.75, "electronic_energy_to_part_the_unrelaxed_fragments_kJ_per_mol": 473, "their_relaxation_afterwards_kJ_per_mol": {"the rest": -24, "the ligand": -2}}, "ceilings_on_the_rate": {"method": "A rough ceiling, as no path was searched: the equilibrium constant, times the rate at which the two products would rejoin if every collision of hard spheres 5 Å across did so, and at most kT/h. A barrier to rejoining, a change of spin or the need to line up makes the real rate lower, perhaps by powers of ten. It's the forward rate alone, in the high-pressure limit, so a small molecule at a reactor's pressure can be far slower, and a surface far faster. The rates aren't checked against measurements, and an error of 10 kJ/mol changes one 8-fold at 300 °C. The methods share their entropies, whose error can be tenfold too, and isn't in the spread.", "200 °C": {"log10_of_the_rate_per_s": {"ωB97M-V": -29.8, "PBE0-D3(BJ)": -26.7, "r²SCAN-D4": -24.6, "ωB97M(2)": -29.4, "CCSD(T)": -29.0}, "spread_across_methods_in_powers_of_ten": 5.1, "in_ωB97M-V": {"set_by": "the products' parting", "ΔH_kJ_per_mol": 460, "log10_of_the_prefactor_of_exp(−ΔH/RT)_per_s": 21.0}}, "300 °C": {"log10_of_the_rate_per_s": {"ωB97M-V": -20.9, "PBE0-D3(BJ)": -18.4, "r²SCAN-D4": -16.7, "ωB97M(2)": -20.7, "CCSD(T)": -20.3}, "spread_across_methods_in_powers_of_ten": 4.2, "in_ωB97M-V": {"set_by": "the products' parting", "ΔH_kJ_per_mol": 459, "log10_of_the_prefactor_of_exp(−ΔH/RT)_per_s": 20.9}}, "400 °C": {"log10_of_the_rate_per_s": {"ωB97M-V": -14.8, "PBE0-D3(BJ)": -12.6, "r²SCAN-D4": -11.1, "ωB97M(2)": -14.5, "CCSD(T)": -14.2}, "spread_across_methods_in_powers_of_ten": 3.6, "in_ωB97M-V": {"set_by": "the products' parting", "ΔH_kJ_per_mol": 458, "log10_of_the_prefactor_of_exp(−ΔH/RT)_per_s": 20.8}}}, "species": [{"species": "B(NMe2)2(OiPr)", "name": "bis(dimethylamino)(isopropoxy)borane", "formula": "C7H19BN2O", "spin": "singlet", "starts_relaxed": {"by the learned potential": 32, "by DFT, until clearly higher": 1}, "in_PBE0-D3(BJ)": {"bonds_to_the_centre": [{"ligand": "NMe2", "count": 1, "distances_Å": {"B–N": 1.433}, "bond_order": 1.11, "relaxed_force_constant_N_per_m": 530, "ligand's_intrinsic_charge_e": -0.13}, {"ligand": "NMe2", "count": 1, "distances_Å": {"B–N": 1.422}, "bond_order": 1.16, "relaxed_force_constant_N_per_m": 563, "ligand's_intrinsic_charge_e": -0.1}, {"ligand": "OiPr", "count": 1, "distances_Å": {"B–O": 1.386}, "bond_order": 1.03, "relaxed_force_constant_N_per_m": 524, "ligand's_intrinsic_charge_e": -0.24}], "angles_degrees": {"N–B–N": [122], "N–B–O": [117, 121]}, "centre's_charge_e": {"intrinsic": 0.47, "Bader": 2.29}, "dipole_moment_D": 1.05, "highest_filled_level_eV": -5.91, "orbital_gap_eV": 5.68, "zero_point_energy_kJ_per_mol": 709.1, "entropy_at_298_K_J_per_mol_K": 490, "strongest_harmonic_infrared_bands_[cm⁻¹,km/mol]": [[1159, 139], [1293, 245], [1444, 188], [1567, 284], [2984, 207]], "atoms_Å": "B 0.000 0.000 0.000; C 0.672 1.063 -2.182; N 0.838 0.875 -0.766; C 1.925 1.636 -0.215; H 1.593 0.802 -2.721; H 0.432 2.104 -2.437; H -0.124 0.424 -2.561; H 1.808 2.701 -0.454; H 2.903 1.323 -0.609; H 1.948 1.540 0.869; C -0.402 -1.292 2.109; N 0.482 -0.716 1.130; C 1.861 -1.069 1.335; H -0.339 -2.388 2.108; H -0.148 -0.950 3.120; H -1.430 -1.012 1.893; H 2.466 -0.772 0.481; H 2.281 -0.606 2.237; H 1.962 -2.156 1.453; C -2.949 1.373 0.406; C -2.176 0.834 -0.783; C -3.092 0.288 -1.856; O -1.325 -0.210 -0.347; H -3.610 2.188 0.104; H -2.265 1.752 1.169; H -3.557 0.583 0.852; H -1.575 1.649 -1.200; H -2.516 -0.086 -2.704; H -3.684 -0.538 -1.458; H -3.773 1.062 -2.216"}}, {"species": "B(NMe2)(OiPr)", "name": "(dimethylamido)(isopropoxo)boron", "formula": "C5H13BNO", "spin": "doublet", "⟨S²⟩_in_ωB97M-V": 0.752, "starts_relaxed": {"by the learned potential": 32, "by DFT, until clearly higher": 2}, "in_PBE0-D3(BJ)": {"bonds_to_the_centre": [{"ligand": "NMe2", "count": 1, "distances_Å": {"B–N": 1.392}, "bond_order": 1.29, "relaxed_force_constant_N_per_m": 637, "ligand's_intrinsic_charge_e": -0.05}, {"ligand": "OiPr", "count": 1, "distances_Å": {"B–O": 1.351}, "bond_order": 1.18, "relaxed_force_constant_N_per_m": 616, "ligand's_intrinsic_charge_e": -0.19}], "angles_degrees": {"N–B–O": [124]}, "centre's_charge_e": {"intrinsic": 0.24, "Bader": 1.58}, "centre's_intrinsic_spin_population": 0.92, "dipole_moment_D": 0.38, "highest_filled_level_eV": -5.25, "orbital_gap_eV": 4.33, "zero_point_energy_kJ_per_mol": 485.3, "entropy_at_298_K_J_per_mol_K": 426, "strongest_harmonic_infrared_bands_[cm⁻¹,km/mol]": [[1308, 307], [1485, 134], [1575, 334], [3010, 162], [3051, 94]], "atoms_Å": "B 0.000 0.000 0.000; C 2.209 0.819 0.792; N 0.772 0.897 0.733; C 0.197 1.979 1.502; H 2.555 0.672 1.822; H 2.556 -0.018 0.188; H 2.671 1.738 0.412; H -0.887 1.966 1.402; H 0.570 2.948 1.153; H 0.453 1.884 2.563; C -3.341 -1.252 -0.080; C -2.107 -0.857 -0.860; C -2.437 -0.190 -2.177; O -1.350 0.045 -0.055; H -3.065 -1.721 0.865; H -3.946 -1.955 -0.654; H -3.948 -0.371 0.137; H -1.494 -1.745 -1.049; H -1.523 0.080 -2.709; H -3.019 0.718 -2.006; H -3.020 -0.860 -2.812"}}, {"species": "NMe2", "name": "dimethylaminyl radical", "formula": "C2H6N", "smiles": "C[N]C", "spin": "doublet", "⟨S²⟩_in_ωB97M-V": 0.754}], "run_times": ["search over shapes, conformers and spins, with the learned potential OrbMol-v2, 3 runs (9 to 30 atoms): 11 to 196 s each on 4 vCPUs (AMD EPYC).", "PBE0-D3(BJ) relaxations and vibrations, in the DFT code (30 atoms): 136 s on 16 vCPUs (AMD EPYC).", "single points in four functionals, with PBE0's charges and bond orders, in the DFT code (30 atoms): 124 s on 16 vCPUs (AMD EPYC).", "PBE0-D3(BJ) relaxations and vibrations, in the DFT code (21 atoms): 170 s on 8 vCPUs (AMD EPYC).", "single points in four functionals, with PBE0's charges and bond orders, in the DFT code (21 atoms): 78 s on 8 vCPUs (AMD EPYC).", "PBE0-D3(BJ) relaxations and vibrations, in the DFT code (9 atoms): 16 s on 4 vCPUs (AMD EPYC).", "single points in four functionals, with PBE0's charges and bond orders, in the DFT code (9 atoms): 31 s on 4 vCPUs (AMD EPYC).", "CCSD(T) in a triple-zeta basis, and MP2 in a quadruple-zeta one, in the DFT code (30 atoms): 41 s on one H200.", "CCSD(T) in a triple-zeta basis, and MP2 in a quadruple-zeta one, in the DFT code, in which at least one calculation stopped for want of memory (21 atoms): 175 s on 16 vCPUs (AMD EPYC).", "CCSD(T) in a triple-zeta basis, and MP2 in a quadruple-zeta one, in the DFT code (21 atoms): 1,234 s on 32 vCPUs (AMD EPYC).", "CCSD(T) in a triple-zeta basis, and MP2 in a quadruple-zeta one, in the DFT code (9 atoms): 28 s on 8 vCPUs (AMD EPYC).", "PBE0-D3(BJ) single points of the two unrelaxed fragments, in the DFT code (21 atoms): 12 s on 8 vCPUs (AMD EPYC)."]}